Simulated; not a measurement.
{"formula": "NaCu3MnS4", "space_group": "P-43m", "property": "relaxed structure and formation energy", "method": {"name": "r²SCAN", "program": "dft", "known_error": "On magnetic metals in our tests, it missed measured formation enthalpies by 0.08 eV per atom and volumes by 2% on average. Its competing phases and elements may have used any of our builds. Put on one zero, their energies agreed within 0.13 meV per atom in nine of ten, but about one magnetic run in fifty ended in another state."}, "notes": ["A learned potential took the relaxation's first steps, and DFT finished it. No distortion of lower symmetry was looked for, except any that an order of spins or orbitals brings, so the crystal may be unstable against one.", "The hull is built from a list of measured and predicted phases of these elements, in the same method. Most of those were relaxed by a learned potential and then loosely by DFT, which in a few left the potential's cell as it was.", "In our tests the cohesive energies of 22 transition metals missed by 0.4 eV per atom on average, and a compound carries its elements' errors in proportion.", "The states at the Fermi level are averaged over about 0.1 eV.", "The formation energy is relative to bcc Na, fcc Cu, antiferromagnetic δ-Mn (lower in r²SCAN than its usual form) and orthorhombic S₈.", "Our list of phases has no other structure of this formula, so none was compared.", "r²SCAN can give a metal moments that are too large, or that the real one lacks, and can choose the wrong order."], "caution": "Some of these results are doubtful; see the notes after them.", "values": {"formation_energy_eV_per_atom": -0.607, "energy_above_hull_meV_per_atom": 65, "cohesive_energy_eV_per_atom": 3.7, "band_gap_eV": 0.0, "states_at_fermi_level_per_eV_per_atom": 0.36, "unenhanced_sommerfeld_coefficient_mJ_per_K2_per_mol_of_atoms": 0.85, "density_g_per_cm3": 3.81, "volume_Å3_per_atom": 19.22, "magnetic_order": "ferromagnetic", "kind_of_order_is_decided_in_this_method": true, "net_moment_μB_per_formula_unit": 3.0, "dimensions_of_bonding": 3, "is_polar": false, "nearest_neighbours_Å": {"Mn–S": 2.22, "Cu–S": 2.35, "Na–S": 2.61}, "neighbours": {"Na": "4 S at 2.61 Å [NaS₄ tetrahedron]", "Cu": "4 S at 2.35 Å and 2 Mn at 2.79 Å [CuS₄ tetrahedron, angles 100 to 114°]", "Mn": "4 S at 2.22 Å and 6 Cu at 2.79 Å [MnS₄ tetrahedron]", "S": "1 Mn at 2.22 Å, 3 Cu at 2.35 Å and 1 Na at 2.61 Å"}, "shortest_distances_of_other_pairs_Å": {"Na–Cu": 3.94, "Cu–Cu": 3.94}, "lowest_mixture_of_other_formulas": [{"formula": "NaCu2S2", "space_group": "P-3m1", "share_of_atoms": 0.556, "formation_energy_eV_per_atom": -0.643, "structure_is_from": "Alexandria"}, {"formula": "CuMn2S4", "space_group": "Fd-3m", "share_of_atoms": 0.194, "formation_energy_eV_per_atom": -0.788, "structure_is_by_analogy": true}, {"formula": "Cu3S2", "space_group": "P-42_1m", "share_of_atoms": 0.139, "formation_energy_eV_per_atom": -0.267, "structure_is_by_analogy": true}, {"formula": "MnS", "space_group": "F-43m", "share_of_atoms": 0.111, "formation_energy_eV_per_atom": -1.12, "structure_is_from": "the Materials Project"}], "energy_above_that_mixture_meV_per_atom": 65}, "structure": {"cell": {"a": 5.572}, "sites": [["Na", "1a", 0, 0, 0], ["Cu", "3c", 0, 0.5, 0.5], ["Mn", "1b", 0.5, 0.5, 0.5], ["S", "4e", 0.2704, 0.2704, 0.2704]], "relaxed_in": "r²SCAN", "before_relaxation": {"source": "a calculated one, made by putting other elements into a structure from the Materials Project or the Crystallography Open Database and relaxing it with the learned potential PET-OMat", "space_group": "P-43m", "cell": {"a": 5.595}, "sites": [["Na", "1a", 0, 0, 0], ["Cu", "3c", 0, 0.5, 0.5], ["Mn", "1b", 0.5, 0.5, 0.5], ["S", "4e", 0.2727, 0.2727, 0.2727]]}}, "notes_on_the_results": {"notes": ["Through its 4 S, Na shares corners with 12 Cu and 4 Mn. Through its 4 S, Cu shares edges with 2 Mn, and corners with 4 Na and 8 Cu (Cu–S–Cu 114°). Through its 4 S, Mn shares edges with 6 Cu, and corners with 4 Na.", "The MnS in the mixture lies 45 meV per atom below its usual form, which is in space group Fm-3m (COD 9008675).", "The Mn ions lie on a symmetry axis and, by a rough count from the net moment, may have their d level partly filled. Uniform strains that split it led to no clearly lower state, but no run started from a Jahn–Teller distortion that alternates from ion to ion. So r²SCAN could have missed a gap that needs such a distortion, or an order of the orbitals or charges."]}, "run_times": {"relaxation_and_ground_state": ["r²SCAN single point, 13 runs (spin-polarised): from 5 s (9 atoms, 54 k-points) to 89 s (36 atoms, 64 k-points, light settings) on 4 vCPUs, summing to 4.7 min.", "r²SCAN single point (18 atoms, 128 k-points, spin-polarised, light settings): 27 s on 16 vCPUs (Intel Xeon).", "r²SCAN relaxation (9 atoms, 256 k-points, spin-polarised, 5 steps): 29 s on 4 vCPUs (Intel Xeon Platinum 8488C).", "r²SCAN single point with band energies, 2 runs (9 atoms, 686 k-points, spin-polarised): 47 s (bands at 68 k-points) and 57 s (bands at 26 k-points) on 4 vCPUs (Intel Xeon).", "Together these used 35 vCPU-minutes."]}}